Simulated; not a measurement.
{"formula": "Mg6GaBi", "space_group": "Amm2", "property": "optical response and colour of a metal", "method": {"name": "r²SCAN", "program": "dft", "known_error": "In our tests on 21 metals, its reflectance near 633 nm missed the measured one by 4 percentage points in the median, but by 19 to 28 in copper, TiN and AuAl₂, and in an earlier test by 38 in VN."}, "notes": ["The spectrum is that of independent particles, without local fields or spin–orbit coupling. The free electrons' damping isn't calculated, but taken as 0.1 eV. The transitions between bands are smeared by 0.1 eV, and their lifetimes, which would smooth peaks and dips, are left out.", "A reflectance is a flat surface's at normal incidence, and the colour is that of its mirror reflection in daylight. They and ε are means over polarisations. The film is free-standing and has that mean ε, and the sunlight is AM1.5G. The sphere is far smaller than the wavelength, and a value for a range is a mean over photon energy.", "The lowest plasmon is taken as the first energy at which ε₁ rises through zero with an ε₂ under 2, or under 5 if that zero is sharp. The strongest peak of energy loss can lie far higher. Over 8 eV ε₁ often grazes zero, so the plasmon can be many eV wide, and another zero could have counted. Its energy hasn't been tested against measurement."], "structure": {"cell": {"a": 5.186, "b": 6.194, "c": 11.259}, "sites": [["Mg", "2a", 0, 0, 0], ["Mg", "2b", 0.5, 0, 0.1654], ["Mg", "4d", 0, 0.2472, 0.2478], ["Mg", "4e", 0.5, 0.2444, 0.423], ["Ga", "2a", 0, 0, 0.4696], ["Bi", "2b", 0.5, 0, 0.674]], "relaxed_in": "r²SCAN", "starting_structure": "a calculated one from the Materials Project"}, "values": {"unscreened_plasma_energy_of_free_electrons_eV": 5.35, "least_unscreened_plasma_energy_over_polarisations_eV": 5.06, "polarisation_of_plasmon_and_onset": "along c", "lowest_plasmon_eV": 11.72, "interband_onset_eV": null, "reflectance_percent": {"450 nm": 80, "550 nm": 78, "633 nm": 77, "650 nm": 77}, "permittivity_at_633_nm": {"ε1": -24, "ε2": 27}, "interband_ε2": {"0.5 eV": 146, "0.75 eV": 89, "1 eV": 74, "1.25 eV": 52, "1.5 eV": 35, "2 eV": 26, "3 eV": 8.4, "5 eV": 1.6}, "plasmonic_quality_−ε1/ε2_at_633_nm": 0.87, "colour_CIELAB": {"L*": 91, "a*": 0, "b*": -1, "C*": 1}, "sunlight_absorbed_by_an_opaque_piece_percent": 21, "daylight_through_a_10_nm_film_percent": 14, "width_of_hyperbolic_range_eV": 0.0, "absorption_of_a_small_sphere_in_water_um2_per_um3": {"400 to 700 nm": 7.9, "700 to 1350 nm": 2.3}, "mean_interband_ε2_from_800_to_2500_nm": 74}, "ground_state": {"method": "r²SCAN", "program": "dft", "energy_above_hull_meV_per_atom": 127, "magnetic_order": "none"}, "notes_on_the_results": {"notes": ["The free electrons' plasma energy is 5.35 eV (5.3 along a, 5.1 along b and 5.7 along c). The plasmon is given for light polarised along c, where the crystal conducts best. With the transitions between bands, the lowest plasmon lies at 11.72 eV, where that polarisation's ε₁ rises through zero and ε₂, with the free electrons' part, is 0.17.", "For light polarised along c, the ε₂ of the transitions between bands is already over 1 at 0.3 eV, the lowest energy that is looked at, so no onset is given. A clear window, in which it stays under 1 just above the plasmon, is looked for only where the plasmon lies under 5 eV.", "At 633 nm, depending on the polarisation, it reflects 79% along a, 74% along b and 78% along c, a contrast of 6 points by the unrounded values.", "The absorption of a small sphere of it in water has no strong, clear peak between 0.5 and 5 eV, but rises to 128 μm² per μm³ by 5 eV. The sphere's plasmon needs ε₁ near −3.5 and a small ε₂."]}, "run_times": {"this_property": ["r²SCAN single point with independent-particle optics (8 atoms, 336 k-points, 168-point k-mesh for the optics, 100 bands, k·p interpolation between the k-points): 76 s on 4 vCPUs (AMD EPYC)."]}}